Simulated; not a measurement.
{"formula": "Pt2Te", "space_group": "P6_3/mmc", "property": "plasma frequency and Fermi velocity", "method": {"name": "r²SCAN", "program": "The DFT code and BoltzTraP2 26.3.1", "known_error": "In our tests on 28 metals, its plasma frequencies missed the measured ones by 13% in the median and were mostly too high, most of all in the magnets Fe and FeSn, at 1.7 and 2.6 times the measured."}, "notes": ["BoltzTraP2 interpolated the bands from 864 irreducible k-points. The sums over the Fermi surface are at 300 K, without spin–orbit coupling. The plasma frequency is Drude's, unscreened. All electrons are taken to have one mean free path λ, which isn't calculated. Correlations that make electrons heavier are left out."], "structure": {"cell": {"a": 3.91, "c": 8.866}, "sites": [["Pt", "4f", "1/3", "2/3", 0.0841], ["Te", "2b", 0, 0, 0.25]], "relaxed_in": "r²SCAN", "starting_structure": "a calculated one from the Alexandria database"}, "values": {"plasma_frequency_eV": 6.1, "rms_fermi_velocity_1e5_m_per_s": 7.55, "resistivity_times_mean_free_path_1e-16_ohm_m2": 10.8, "lowest_plasma_frequency_eV": 5.6, "highest_plasma_frequency_eV": 7.0, "resistivity_times_mean_free_path_along_best_axis_1e-16_ohm_m2": 8.33, "resistivity_times_mean_free_path_along_worst_axis_1e-16_ohm_m2": 12.6}, "ground_state": {"method": "r²SCAN", "program": "dft", "energy_above_hull_meV_per_atom": 65, "magnetic_order": "none"}, "notes_on_the_results": {"notes": ["The plasma frequency is 5.60 eV in the ab plane and 7.00 along c, with a root mean square of 6.10. On their own k-mesh, these sums have 0.49 states per eV and atom at the Fermi level.", "The resistivity times λ is 12.6 × 10⁻¹⁶ Ω m² in the ab plane and 8.33 along c, with a harmonic mean of 10.8."]}, "run_times": {"this_property": ["r²SCAN single point with band energies, 2 runs (6 atoms, 500 k-points): 17 s (bands at 76 k-points) and 22 s (bands at 165 k-points) on 4 vCPUs (AMD EPYC).", "r²SCAN single point with band energies, 5 runs (6 atoms, 500 k-points): from 10 s (bands at 320 k-points) to 13 s (bands at 864 k-points) on 16 vCPUs (AMD EPYC), summing to 58 s.", "BoltzTraP2, band interpolation and Boltzmann transport, 4 runs (6 atoms, 5 bands): from 12 s (366 irreducible k-points) to 17 s (864 irreducible k-points) on 4 vCPUs (Intel Xeon), summing to 59 s.", "Together these used 22 vCPU-minutes."]}}